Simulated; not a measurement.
{"material": "Ag on ZnTe(001)", "family": "semiconductors under one contact", "design": {"semiconductor": "ZnTe", "face": "(001)", "contact": "Ag"}, "name": "Ag on ZnTe(001)", "semiconductor": "ZnTe", "semiconductor_face": "(001)", "contact": "Ag", "contact_structure": "fcc", "contact_space_group": "Fm-3m", "spin": "none, so any magnetic order is left out", "terminating_element": null, "segregated_element": null, "method": "Periodic cells of alternating semiconductor and contact, each with two interfaces and its own orientation of the contact, which takes the strain. The learned potential PET-MAD chose each cell's endings and arrangement. Our DFT code then relaxed all but the semiconductor's middle in r²SCAN (PAW, 480 eV). A barrier joins r²SCAN's Fermi level to the bulk's HSE06 band edges through the electrostatic potential in that middle, with spin–orbit coupling in the valence edge. It and the interface energy are means of the cell's two interfaces. The interface energy is against the bulk semiconductor and the strained contact, whose strain energy is the learned potential's, at the chemical potentials given, which are in the middle of any range that is left free, and against the pure element for any added atoms. That with no reservoir has each cell at the potentials that favour it least, of those that the two crystals allow. A relaxation has settled once its forces are under 0.12 eV/Å and the next step promises under 0.03 eV, or once they are under 0.35 eV/Å and two steps have gained under 0.03 eV.", "check_against_measurements": {"summary": "The calculated electron barriers were compared with 84 published values, for cleanly laid metals and a few silicides on 16 semiconductors, and their difference between two semiconductors under one contact was 0.42 eV off (root mean square), or 0.38 eV without two partly finished cases. Diamond, SiC, GaN and ZnO were then set aside, as their barriers had been 0.6 to 1.2 eV off in separate checks of changing the contact, and on the other eleven it was 0.30 eV off, against 0.58 eV for predicting none, with barriers that were 0.16 eV too low on average, and nearly 0.4 eV on ZnS, ZnTe and CdTe. The difference between two contacts on one III–V crystal was worse than predicting none, and so was that between two nitrides or other such compounds on Si or Ge. On Ge, counting a later comparison, six of the seven contacts that were calculated under 0.35 eV measure 0.49 to 0.60. The ordered alloys, InAs, GaSb, AlSb, AlP, BP, BAs, BeTe, CdSe, the polar faces of CdS, compound contacts on any of these but Si and Ge, hole barriers, interface energies and the effect of changing the face are unchecked.", "properties": {"electron barrier": {"bar": "missed, with an error in a change of 0.42 eV, against a bar of 0.40 and 1.50 for predicting no change, once two partly finished cases are counted", "least_change_taken_as_resolved": "0.45 eV"}}, "failed": {"a barrier's change between two contacts on one III–V crystal": "an error in a change of 0.22 eV, against a bar of 0.40 and 0.17 for predicting no change", "a barrier's change between two nitrides or other such compounds on Si or Ge": "an error in a change of 0.36 eV, against a bar of 0.40 and 0.26 for predicting no change"}}, "notes": ["every interface is clean and at 0 K; the search lets the outer 3 to 4 Å of each crystal mix, which for a reactive metal can take up most or all of the contact, as that may be only 11 Å thick", "the search is short and can miss the lowest arrangement, and the barriers have no image lowering or band bending", "the k-mesh is shifted to leave out the zone's centre, so states at a band's very edge aren't sampled; a negative barrier means that the Fermi level lies in the band, and its size is rough", "VASP supplied the band edges' small steps from the k-mesh to the true extrema, and the spin–orbit shift"], "caution": "Some of these results are doubtful; see the notes after them.", "electron_barrier_eV": 1.27, "hole_barrier_eV": 0.69, "hse06_band_gap_eV": 1.96, "interface_energy_J_per_m2": 0.6, "interface_energy_with_no_reservoir_J_per_m2": 0.84, "values_are": "means over the cells", "cells_without_a_result": 0, "barrier_standard_error_eV": 0.07, "barrier_standard_error_is": "from the 0.14 eV by which such a contact's cells usually scatter", "chemical_potentials_against_the_elements_eV": {"Zn": -0.57, "Te": -0.57, "Ag": 0.0}, "cells": [{"contact_face": "(100)", "contact_strains_percent": [5.3, 5.3], "area_angstrom2": 37.4, "formula": "Ag28Te16Zn14", "electron_barrier_eV": 1.2, "hole_barrier_eV": 0.76, "interface_energy_J_per_m2": 0.52, "k_mesh": [4, 4, 1], "largest_force_eV_per_angstrom": 0.033, "relaxation_settled": true, "thickest_mixed_layer_angstrom": 0.0, "contact_atoms": 28, "contact_atoms_over_3.6_angstrom_from_the_semiconductors": 20, "structure_from_the_learned_potential": {"lattice_angstrom": [[4.324, 4.324, 0.0], [-4.324, 4.324, 0.0], [2.16, 2.156, 36.916]], "species": ["Ag", "Ag", "Ag", "Ag", "Ag", "Ag", "Ag", "Ag", "Te", "Te", "Zn", "Zn", "Te", "Te", "Zn", "Zn", "Te", "Te", "Zn", "Zn", "Te", "Te", "Zn", "Zn", "Te", "Te", "Zn", "Zn", "Te", "Te", "Zn", "Zn", "Te", "Te", "Zn", "Zn", "Te", "Te", "Ag", "Ag", "Ag", "Ag", "Ag", "Ag", "Ag", "Ag", "Ag", "Ag", "Ag", "Ag", "Ag", "Ag", "Ag", "Ag", "Ag", "Ag", "Ag", "Ag"], "cartesian_positions_angstrom": [[0.008, 2.15, -13.884], [0.007, 6.473, -13.883], [-2.155, 4.314, -13.874], [2.17, 4.313, -13.874], [0.007, 4.312, -12.026], [-4.317, 4.312, -12.024], [-2.156, 2.157, -11.886], [2.167, 2.157, -11.884], [-2.159, 4.32, -9.966], [2.164, 4.32, -9.966], [-4.322, 4.326, -8.396], [0.001, 4.325, -8.395], [0.001, 2.163, -6.881], [0.001, 6.487, -6.881], [2.162, 6.486, -5.35], [2.162, 2.162, -5.35], [-2.162, 4.324, -3.822], [2.162, 4.324, -3.822], [4.324, 4.324, -2.293], [0.0, 4.324, -2.293], [0.0, 2.162, -0.764], [0.0, 6.486, -0.764], [2.162, 6.486, 0.764], [2.162, 2.162, 0.764], [-2.162, 4.324, 2.293], [2.162, 4.324, 2.293], [4.324, 4.324, 3.822], [0.0, 4.324, 3.822], [0.0, 2.162, 5.35], [0.0, 6.486, 5.35], [2.162, 6.485, 6.865], [2.162, 2.161, 6.865], [-2.165, 4.323, 8.403], [2.16, 4.322, 8.403], [-0.003, 4.317, 9.914], [-0.003, 8.641, 9.915], [0.0, 2.155, 11.489], [-0.001, 6.478, 11.489], [2.163, 6.473, 13.404], [-2.162, 6.471, 13.405], [0.002, 8.634, 13.547], [0.001, 4.312, 13.547], [0.002, 2.149, 15.394], [0.003, 6.472, 15.394], [2.164, 4.309, 15.4], [-2.159, 4.309, 15.401], [0.004, 8.632, 17.308], [2.166, 6.47, 17.301], [-2.158, 6.47, 17.301], [0.004, 4.308, 17.308], [0.005, 6.47, 19.217], [2.167, 4.308, 19.218], [-2.157, 4.308, 19.218], [0.005, 2.146, 19.217], [0.006, 4.307, 21.134], [-2.156, 6.469, 21.127], [2.168, 6.469, 21.127], [0.006, 8.631, 21.134]]}, "structure_relaxed_in_r2scan": {"lattice_angstrom": [[4.324, 4.324, 0.0], [-4.324, 4.324, 0.0], [2.161, 2.159, 36.78]], "species": ["Ag", "Ag", "Ag", "Ag", "Ag", "Ag", "Ag", "Ag", "Te", "Te", "Zn", "Zn", "Te", "Te", "Zn", "Zn", "Te", "Te", "Zn", "Zn", "Te", "Te", "Zn", "Zn", "Te", "Te", "Zn", "Zn", "Te", "Te", "Zn", "Zn", "Te", "Te", "Zn", "Zn", "Te", "Te", "Ag", "Ag", "Ag", "Ag", "Ag", "Ag", "Ag", "Ag", "Ag", "Ag", "Ag", "Ag", "Ag", "Ag", "Ag", "Ag", "Ag", "Ag", "Ag", "Ag"], "cartesian_positions_angstrom": [[0.005, 2.153, -13.86], [0.005, 6.477, -13.86], [-2.157, 4.315, -13.842], [2.168, 4.315, -13.842], [0.005, 4.314, -12.02], [-4.319, 4.314, -12.02], [-2.156, 2.155, -11.888], [2.167, 2.155, -11.888], [-2.159, 4.319, -9.96], [2.164, 4.319, -9.96], [-4.321, 4.324, -8.399], [0.002, 4.324, -8.398], [0.0, 2.162, -6.876], [0.001, 6.486, -6.876], [2.162, 6.486, -5.35], [2.162, 2.162, -5.35], [-2.162, 4.324, -3.822], [2.162, 4.324, -3.822], [4.324, 4.324, -2.293], [0.0, 4.324, -2.293], [0.0, 2.162, -0.764], [0.0, 6.486, -0.764], [2.162, 6.486, 0.764], [2.162, 2.162, 0.764], [-2.162, 4.324, 2.293], [2.162, 4.324, 2.293], [4.324, 4.324, 3.822], [0.0, 4.324, 3.822], [0.0, 2.162, 5.35], [0.0, 6.486, 5.35], [2.162, 6.486, 6.88], [2.162, 2.162, 6.879], [-2.164, 4.324, 8.409], [2.161, 4.323, 8.408], [-0.002, 4.32, 9.939], [-0.002, 8.644, 9.939], [0.002, 2.158, 11.508], [0.001, 6.482, 11.508], [2.164, 6.476, 13.441], [-2.16, 6.475, 13.441], [0.003, 8.638, 13.577], [0.003, 4.315, 13.577], [0.003, 2.152, 15.405], [0.004, 6.475, 15.405], [2.165, 4.314, 15.423], [-2.159, 4.314, 15.424], [0.004, 8.636, 17.31], [2.166, 6.475, 17.304], [-2.158, 6.475, 17.304], [0.004, 4.313, 17.31], [0.004, 6.474, 19.181], [2.166, 4.313, 19.182], [-2.158, 4.312, 19.182], [0.004, 2.15, 19.182], [0.004, 4.312, 21.054], [-2.157, 6.474, 21.048], [2.166, 6.474, 21.049], [0.004, 8.636, 21.054]]}}, {"contact_face": "(110)", "contact_strains_percent": [5.3, -0.7], "area_angstrom2": 74.8, "formula": "Ag50Te36Zn32", "electron_barrier_eV": 1.34, "hole_barrier_eV": 0.62, "interface_energy_J_per_m2": 0.58, "rough_electron_barriers_at_the_semiconductors_upper_and_lower_faces_from_the_field_in_its_middle_eV": [1.28, 1.4], "k_mesh": [4, 4, 1], "largest_force_eV_per_angstrom": 0.031, "relaxation_settled": true, "thickest_mixed_layer_angstrom": 0.0, "contact_atoms": 50, "contact_atoms_over_3.6_angstrom_from_the_semiconductors": 30, "structure_from_the_learned_potential": {"lattice_angstrom": [[8.647, 0.0, 0.0], [0.0, 8.647, 0.0], [0.802, 3.667, 38.447]], "species": ["Ag", "Ag", "Ag", "Ag", "Ag", "Ag", "Ag", "Ag", "Ag", "Ag", "Ag", "Ag", "Ag", "Ag", "Te", "Te", "Te", "Te", "Zn", "Zn", "Zn", "Zn", "Te", "Te", "Te", "Te", "Zn", "Zn", "Zn", "Zn", "Te", "Te", "Te", "Te", "Zn", "Zn", "Zn", "Zn", "Te", "Te", "Te", "Te", "Zn", "Zn", "Zn", "Zn", "Te", "Te", "Te", "Te", "Zn", "Zn", "Zn", "Zn", "Te", "Te", "Te", "Te", "Zn", "Zn", "Zn", "Zn", "Te", "Te", "Te", "Te", "Zn", "Zn", "Zn", "Zn", "Te", "Te", "Te", "Te", "Zn", "Zn", "Zn", "Zn", "Te", "Te", "Te", "Te", "Ag", "Ag", "Ag", "Ag", "Ag", "Ag", "Ag", "Ag", "Ag", "Ag", "Ag", "Ag", "Ag", "Ag", "Ag", "Ag", "Ag", "Ag", "Ag", "Ag", "Ag", "Ag", "Ag", "Ag", "Ag", "Ag", "Ag", "Ag", "Ag", "Ag", "Ag", "Ag", "Ag", "Ag", "Ag", "Ag"], "cartesian_positions_angstrom": [[5.7, 4.331, -16.9], [1.376, 4.331, -16.9], [1.369, 7.228, -16.709], [5.693, 7.229, -16.709], [1.367, 1.436, -16.71], [5.691, 1.436, -16.711], [3.446, 5.755, -15.475], [7.77, 5.755, -15.476], [7.768, 2.905, -15.476], [3.445, 2.905, -15.476], [7.951, 0.006, -15.148], [3.626, 0.006, -15.147], [5.604, 4.33, -14.065], [1.28, 4.33, -14.065], [4.369, 1.965, -13.004], [0.045, 1.964, -13.004], [4.361, 6.685, -12.998], [0.037, 6.686, -12.998], [6.559, 2.148, -11.468], [2.235, 2.148, -11.467], [6.552, 6.507, -11.464], [2.228, 6.507, -11.463], [6.483, 4.326, -9.962], [2.163, 4.326, -9.961], [6.489, 0.004, -9.903], [2.166, 0.004, -9.902], [4.322, 4.326, -8.421], [8.645, 4.326, -8.423], [8.649, 8.65, -8.385], [4.325, 0.003, -8.385], [4.324, 6.48, -6.88], [4.324, 2.172, -6.879], [0.0, 6.479, -6.881], [0.0, 2.172, -6.88], [6.486, 2.162, -5.35], [6.486, 6.486, -5.35], [2.162, 2.162, -5.35], [2.162, 6.486, -5.35], [6.486, 4.324, -3.822], [6.486, 8.647, -3.822], [2.162, 4.324, -3.822], [2.162, 8.647, -3.822], [0.0, 0.0, -2.293], [0.0, 4.324, -2.293], [4.324, 0.0, -2.293], [4.324, 4.324, -2.293], [0.0, 2.162, -0.764], [0.0, 6.486, -0.764], [4.324, 2.162, -0.764], [4.324, 6.486, -0.764], [2.162, 6.486, 0.764], [2.162, 2.162, 0.764], [6.486, 6.486, 0.764], [6.486, 2.162, 0.764], [2.162, 8.647, 2.293], [2.162, 4.324, 2.293], [6.486, 8.647, 2.293], [6.486, 4.324, 2.293], [4.324, 4.324, 3.822], [4.324, 0.0, 3.822], [8.647, 4.324, 3.822], [8.647, 0.0, 3.822], [4.324, 6.486, 5.35], [4.324, 2.162, 5.35], [8.647, 6.486, 5.35], [8.647, 2.162, 5.35], [6.485, 2.159, 6.874], [6.485, 6.483, 6.862], [2.162, 2.159, 6.874], [2.162, 6.483, 6.862], [6.481, 4.331, 8.402], [2.157, 4.331, 8.402], [6.484, 8.635, 8.402], [2.16, 8.635, 8.402], [8.642, 4.32, 9.922], [4.318, 4.321, 9.922], [8.645, 8.64, 9.922], [4.322, 8.64, 9.922], [8.647, 2.157, 11.443], [4.323, 2.157, 11.443], [8.644, 6.479, 11.521], [4.32, 6.479, 11.52], [6.484, 8.008, 13.073], [2.16, 8.008, 13.073], [2.16, 5.144, 13.163], [6.484, 5.144, 13.163], [2.163, 2.262, 13.198], [6.486, 2.262, 13.198], [4.325, 0.811, 14.509], [-0.0, 3.699, 14.602], [0.001, 0.811, 14.509], [4.324, 3.699, 14.602], [4.323, 6.579, 14.563], [8.647, 6.579, 14.563], [6.486, 8.038, 15.884], [2.162, 8.038, 15.884], [6.486, 5.117, 15.983], [2.162, 5.117, 15.983], [2.162, 2.263, 16.008], [6.485, 2.263, 16.008], [8.647, 3.688, 17.506], [4.323, 3.688, 17.506], [8.647, 6.566, 17.364], [4.324, 6.566, 17.364], [8.647, 0.814, 17.358], [4.324, 0.814, 17.358], [6.488, 5.118, 18.853], [2.165, 5.118, 18.853], [6.487, 8.006, 18.714], [2.163, 8.006, 18.714], [6.488, 2.247, 18.862], [2.164, 2.247, 18.862], [4.337, 6.553, 20.187], [8.66, 6.553, 20.187], [4.338, 0.798, 20.188], [8.661, 0.798, 20.188], [4.324, 3.677, 20.417], [8.648, 3.677, 20.417]]}, "structure_relaxed_in_r2scan": {"lattice_angstrom": [[8.647, 0.0, 0.0], [0.0, 8.647, 0.0], [0.934, 3.537, 38.416]], "species": ["Ag", "Ag", "Ag", "Ag", "Ag", "Ag", "Ag", "Ag", "Ag", "Ag", "Ag", "Ag", "Ag", "Ag", "Te", "Te", "Te", "Te", "Zn", "Zn", "Zn", "Zn", "Te", "Te", "Te", "Te", "Zn", "Zn", "Zn", "Zn", "Te", "Te", "Te", "Te", "Zn", "Zn", "Zn", "Zn", "Te", "Te", "Te", "Te", "Zn", "Zn", "Zn", "Zn", "Te", "Te", "Te", "Te", "Zn", "Zn", "Zn", "Zn", "Te", "Te", "Te", "Te", "Zn", "Zn", "Zn", "Zn", "Te", "Te", "Te", "Te", "Zn", "Zn", "Zn", "Zn", "Te", "Te", "Te", "Te", "Zn", "Zn", "Zn", "Zn", "Te", "Te", "Te", "Te", "Ag", "Ag", "Ag", "Ag", "Ag", "Ag", "Ag", "Ag", "Ag", "Ag", "Ag", "Ag", "Ag", "Ag", "Ag", "Ag", "Ag", "Ag", "Ag", "Ag", "Ag", "Ag", "Ag", "Ag", "Ag", "Ag", "Ag", "Ag", "Ag", "Ag", "Ag", "Ag", "Ag", "Ag", "Ag", "Ag"], "cartesian_positions_angstrom": [[5.655, 4.354, -16.883], [1.331, 4.354, -16.883], [1.336, 7.252, -16.728], [5.659, 7.252, -16.728], [1.33, 1.477, -16.707], [5.654, 1.477, -16.707], [3.427, 5.763, -15.48], [7.751, 5.763, -15.48], [7.743, 2.905, -15.459], [3.419, 2.905, -15.459], [7.94, 0.004, -15.169], [3.617, 0.004, -15.169], [5.568, 4.318, -14.067], [1.244, 4.318, -14.067], [4.401, 1.933, -13.005], [0.077, 1.933, -13.006], [4.394, 6.687, -13.008], [0.071, 6.687, -13.008], [6.594, 2.127, -11.477], [2.27, 2.127, -11.476], [6.589, 6.497, -11.476], [2.265, 6.497, -11.475], [6.494, 4.312, -9.976], [2.172, 4.312, -9.975], [6.512, -0.011, -9.903], [2.188, -0.011, -9.903], [4.331, 4.318, -8.43], [8.654, 4.318, -8.432], [8.666, 8.641, -8.387], [4.342, -0.006, -8.387], [4.328, 6.47, -6.877], [4.328, 2.167, -6.877], [0.004, 6.47, -6.878], [0.004, 2.168, -6.878], [6.486, 2.162, -5.35], [6.486, 6.486, -5.35], [2.162, 2.162, -5.35], [2.162, 6.486, -5.35], [6.486, 4.324, -3.822], [6.486, 8.647, -3.822], [2.162, 4.324, -3.822], [2.162, 8.647, -3.822], [0.0, 0.0, -2.293], [0.0, 4.324, -2.293], [4.324, 0.0, -2.293], [4.324, 4.324, -2.293], [0.0, 2.162, -0.764], [0.0, 6.486, -0.764], [4.324, 2.162, -0.764], [4.324, 6.486, -0.764], [2.162, 6.486, 0.764], [2.162, 2.162, 0.764], [6.486, 6.486, 0.764], [6.486, 2.162, 0.764], [2.162, 8.647, 2.293], [2.162, 4.324, 2.293], [6.486, 8.647, 2.293], [6.486, 4.324, 2.293], [4.324, 4.324, 3.822], [4.324, 0.0, 3.822], [8.647, 4.324, 3.822], [8.647, 0.0, 3.822], [4.324, 6.486, 5.35], [4.324, 2.162, 5.35], [8.647, 6.486, 5.35], [8.647, 2.162, 5.35], [6.484, 2.173, 6.885], [6.484, 6.498, 6.872], [2.16, 2.173, 6.885], [2.16, 6.498, 6.872], [6.471, 4.351, 8.41], [2.147, 4.351, 8.41], [6.472, 8.652, 8.413], [2.148, 8.652, 8.413], [8.63, 4.347, 9.94], [4.306, 4.347, 9.94], [8.632, 8.679, 9.946], [4.308, 8.679, 9.946], [8.628, 2.199, 11.464], [4.305, 2.2, 11.464], [8.624, 6.517, 11.542], [4.3, 6.517, 11.542], [6.473, 8.02, 13.1], [2.15, 8.02, 13.1], [2.148, 5.128, 13.171], [6.472, 5.128, 13.171], [2.148, 2.248, 13.226], [6.472, 2.248, 13.226], [4.323, 0.804, 14.529], [-0.001, 3.705, 14.598], [-0.001, 0.804, 14.529], [4.322, 3.705, 14.598], [4.323, 6.578, 14.56], [8.647, 6.578, 14.56], [6.477, 8.039, 15.903], [2.153, 8.039, 15.903], [6.487, 5.125, 15.983], [2.163, 5.125, 15.983], [2.164, 2.26, 16.008], [6.488, 2.26, 16.008], [8.658, 3.682, 17.5], [4.334, 3.682, 17.5], [8.649, 6.56, 17.373], [4.325, 6.56, 17.373], [8.647, 0.81, 17.373], [4.323, 0.81, 17.373], [6.519, 5.098, 18.835], [2.195, 5.098, 18.835], [6.499, 7.986, 18.72], [2.175, 7.986, 18.72], [6.515, 2.227, 18.831], [2.191, 2.227, 18.831], [4.385, 6.498, 20.189], [8.708, 6.498, 20.189], [4.383, 0.753, 20.175], [8.707, 0.753, 20.175], [4.389, 3.623, 20.401], [8.713, 3.623, 20.401]]}}, {"contact_face": "(100)", "contact_strains_percent": [-0.7, -0.7], "area_angstrom2": 74.8, "formula": "Ag66Te32Zn28", "electron_barrier_eV": 1.28, "hole_barrier_eV": 0.67, "interface_energy_J_per_m2": 0.65, "k_mesh": [4, 4, 1], "largest_force_eV_per_angstrom": 0.046, "relaxation_settled": true, "thickest_mixed_layer_angstrom": 0.0, "contact_atoms": 66, "contact_atoms_over_3.6_angstrom_from_the_semiconductors": 46, "structure_from_the_learned_potential": {"lattice_angstrom": [[8.647, 0.0, 0.0], [0.0, 8.647, 0.0], [-1.438, 3.58, 38.862]], "species": ["Ag", "Ag", "Ag", "Ag", "Ag", "Ag", "Ag", "Ag", "Ag", "Ag", "Ag", "Ag", "Ag", "Ag", "Ag", "Ag", "Ag", "Ag", "Ag", "Te", "Te", "Te", "Te", "Zn", "Zn", "Zn", "Zn", "Te", "Te", "Te", "Te", "Zn", "Zn", "Zn", "Zn", "Te", "Te", "Te", "Te", "Zn", "Zn", "Zn", "Zn", "Te", "Te", "Te", "Te", "Zn", "Zn", "Zn", "Zn", "Te", "Te", "Te", "Te", "Zn", "Zn", "Zn", "Zn", "Te", "Te", "Te", "Te", "Zn", "Zn", "Zn", "Zn", "Te", "Te", "Te", "Te", "Zn", "Zn", "Zn", "Zn", "Te", "Te", "Te", "Te", "Ag", "Ag", "Ag", "Ag", "Ag", "Ag", "Ag", "Ag", "Ag", "Ag", "Ag", "Ag", "Ag", "Ag", "Ag", "Ag", "Ag", "Ag", "Ag", "Ag", "Ag", "Ag", "Ag", "Ag", "Ag", "Ag", "Ag", "Ag", "Ag", "Ag", "Ag", "Ag", "Ag", "Ag", "Ag", "Ag", "Ag", "Ag", "Ag", "Ag", "Ag", "Ag", "Ag", "Ag", "Ag", "Ag", "Ag"], "cartesian_positions_angstrom": [[0.686, 2.194, -14.43], [6.46, 2.197, -14.451], [3.607, 2.193, -14.43], [6.469, 5.101, -14.408], [6.464, 7.945, -14.407], [3.591, 7.926, -14.382], [0.683, 7.922, -14.381], [3.595, 5.112, -14.381], [0.69, 5.116, -14.381], [2.155, 0.77, -12.446], [2.165, 3.612, -12.444], [7.936, 3.618, -12.371], [7.921, 0.783, -12.365], [5.006, 3.62, -12.362], [4.997, 0.781, -12.352], [5.032, 6.518, -12.231], [2.123, 6.514, -12.208], [7.865, 6.518, -12.203], [0.829, 2.187, -10.336], [6.483, 8.518, -10.061], [6.494, 4.42, -10.044], [2.16, 8.386, -9.871], [2.177, 4.618, -9.863], [8.604, 4.366, -8.413], [8.589, 8.614, -8.416], [4.37, 4.327, -8.421], [4.361, -0.004, -8.428], [4.347, 6.488, -6.872], [4.334, 2.16, -6.913], [-0.02, 6.49, -6.849], [-0.01, 2.163, -6.907], [6.486, 2.162, -5.35], [6.486, 6.486, -5.35], [2.162, 2.162, -5.35], [2.162, 6.486, -5.35], [6.486, 4.324, -3.822], [6.486, 8.647, -3.822], [2.162, 4.324, -3.822], [2.162, 8.647, -3.822], [0.0, 0.0, -2.293], [0.0, 4.324, -2.293], [4.324, 0.0, -2.293], [4.324, 4.324, -2.293], [0.0, 2.162, -0.764], [0.0, 6.486, -0.764], [4.324, 2.162, -0.764], [4.324, 6.486, -0.764], [2.162, 6.486, 0.764], [2.162, 2.162, 0.764], [6.486, 6.486, 0.764], [6.486, 2.162, 0.764], [2.162, 8.647, 2.293], [2.162, 4.324, 2.293], [6.486, 8.647, 2.293], [6.486, 4.324, 2.293], [4.324, 4.324, 3.822], [4.324, 0.0, 3.822], [8.647, 4.324, 3.822], [8.647, 0.0, 3.822], [4.324, 6.486, 5.35], [4.324, 2.162, 5.35], [8.647, 6.486, 5.35], [8.647, 2.162, 5.35], [6.485, 2.168, 6.842], [6.485, 6.479, 6.843], [2.162, 2.169, 6.902], [2.162, 6.478, 6.902], [6.48, 8.648, 8.321], [6.481, 4.323, 8.354], [2.16, 8.646, 8.449], [2.16, 4.323, 8.498], [8.605, 0.003, 9.894], [4.358, 8.643, 9.902], [8.573, 4.326, 9.984], [4.392, 4.319, 9.989], [8.27, 2.114, 11.469], [8.267, 6.538, 11.467], [4.682, 6.529, 11.478], [4.68, 2.109, 11.478], [2.147, 5.813, 12.058], [2.149, 2.849, 12.058], [6.468, 1.472, 13.917], [6.467, 7.207, 13.922], [0.69, 7.244, 14.075], [0.698, 4.334, 14.069], [0.69, 1.428, 14.079], [3.597, 7.242, 14.079], [3.598, 1.424, 14.081], [3.588, 4.331, 14.075], [6.466, 4.338, 14.077], [5.061, 0.01, 16.078], [7.874, 0.013, 16.075], [2.143, 0.01, 16.089], [7.896, 2.892, 16.114], [7.897, 5.782, 16.114], [5.04, 5.78, 16.117], [5.041, 2.89, 16.118], [2.143, 5.785, 16.129], [2.144, 2.886, 16.131], [3.59, 7.223, 18.194], [3.587, 4.337, 18.202], [3.591, 1.445, 18.19], [0.698, 7.224, 18.192], [0.701, 4.337, 18.201], [0.698, 1.445, 18.189], [6.47, 7.22, 18.205], [6.47, 4.338, 18.22], [6.47, 1.449, 18.202], [2.142, 5.778, 20.288], [2.142, 2.892, 20.275], [2.142, 0.011, 20.273], [7.915, 5.778, 20.295], [7.916, 2.892, 20.283], [7.915, 0.011, 20.283], [5.026, 5.778, 20.289], [5.026, 2.892, 20.278], [5.027, 0.011, 20.277], [0.704, 4.324, 22.382], [0.706, 1.451, 22.368], [0.706, 7.228, 22.384], [6.472, 4.324, 22.362], [6.469, 1.452, 22.35], [6.473, 7.228, 22.363], [3.583, 4.322, 22.356], [3.584, 1.452, 22.353], [3.584, 7.23, 22.357]]}, "structure_relaxed_in_r2scan": {"lattice_angstrom": [[8.647, 0.0, 0.0], [0.0, 8.647, 0.0], [-1.355, 3.639, 38.818]], "species": ["Ag", "Ag", "Ag", "Ag", "Ag", "Ag", "Ag", "Ag", "Ag", "Ag", "Ag", "Ag", "Ag", "Ag", "Ag", "Ag", "Ag", "Ag", "Ag", "Te", "Te", "Te", "Te", "Zn", "Zn", "Zn", "Zn", "Te", "Te", "Te", "Te", "Zn", "Zn", "Zn", "Zn", "Te", "Te", "Te", "Te", "Zn", "Zn", "Zn", "Zn", "Te", "Te", "Te", "Te", "Zn", "Zn", "Zn", "Zn", "Te", "Te", "Te", "Te", "Zn", "Zn", "Zn", "Zn", "Te", "Te", "Te", "Te", "Zn", "Zn", "Zn", "Zn", "Te", "Te", "Te", "Te", "Zn", "Zn", "Zn", "Zn", "Te", "Te", "Te", "Te", "Ag", "Ag", "Ag", "Ag", "Ag", "Ag", "Ag", "Ag", "Ag", "Ag", "Ag", "Ag", "Ag", "Ag", "Ag", "Ag", "Ag", "Ag", "Ag", "Ag", "Ag", "Ag", "Ag", "Ag", "Ag", "Ag", "Ag", "Ag", "Ag", "Ag", "Ag", "Ag", "Ag", "Ag", "Ag", "Ag", "Ag", "Ag", "Ag", "Ag", "Ag", "Ag", "Ag", "Ag", "Ag", "Ag", "Ag"], "cartesian_positions_angstrom": [[0.648, 2.18, -14.438], [6.418, 2.179, -14.442], [3.595, 2.181, -14.436], [6.431, 5.074, -14.391], [6.424, 7.914, -14.396], [3.578, 7.889, -14.378], [0.65, 7.887, -14.379], [3.579, 5.09, -14.369], [0.655, 5.095, -14.371], [2.134, 0.748, -12.473], [2.145, 3.591, -12.458], [7.905, 3.591, -12.38], [7.902, 0.763, -12.392], [4.991, 3.589, -12.34], [4.985, 0.762, -12.351], [5.013, 6.512, -12.236], [2.108, 6.507, -12.211], [7.866, 6.512, -12.229], [0.794, 2.183, -10.388], [6.528, 8.524, -10.06], [6.528, 4.488, -10.06], [2.2, 8.437, -9.873], [2.2, 4.601, -9.883], [8.627, 4.382, -8.422], [8.621, 8.634, -8.423], [4.394, 4.332, -8.439], [4.398, 0.028, -8.438], [4.352, 6.5, -6.881], [4.344, 2.178, -6.906], [-0.013, 6.504, -6.849], [-0.008, 2.181, -6.901], [6.486, 2.162, -5.35], [6.486, 6.486, -5.35], [2.162, 2.162, -5.35], [2.162, 6.486, -5.35], [6.486, 4.324, -3.822], [6.486, 8.647, -3.822], [2.162, 4.324, -3.822], [2.162, 8.647, -3.822], [0.0, 0.0, -2.293], [0.0, 4.324, -2.293], [4.324, 0.0, -2.293], [4.324, 4.324, -2.293], [0.0, 2.162, -0.764], [0.0, 6.486, -0.764], [4.324, 2.162, -0.764], [4.324, 6.486, -0.764], [2.162, 6.486, 0.764], [2.162, 2.162, 0.764], [6.486, 6.486, 0.764], [6.486, 2.162, 0.764], [2.162, 8.647, 2.293], [2.162, 4.324, 2.293], [6.486, 8.647, 2.293], [6.486, 4.324, 2.293], [4.324, 4.324, 3.822], [4.324, 0.0, 3.822], [8.647, 4.324, 3.822], [8.647, 0.0, 3.822], [4.324, 6.486, 5.35], [4.324, 2.162, 5.35], [8.647, 6.486, 5.35], [8.647, 2.162, 5.35], [6.484, 2.144, 6.851], [6.485, 6.476, 6.849], [2.158, 2.161, 6.907], [2.158, 6.466, 6.904], [6.464, 8.628, 8.349], [6.468, 4.308, 8.349], [2.131, 8.632, 8.443], [2.135, 4.312, 8.487], [8.596, -0.023, 9.932], [4.312, 8.621, 9.917], [8.547, 4.296, 9.984], [4.369, 4.292, 9.971], [8.259, 2.091, 11.487], [8.244, 6.494, 11.491], [4.643, 6.492, 11.476], [4.63, 2.086, 11.463], [2.131, 5.82, 12.105], [2.134, 2.854, 12.114], [6.465, 1.478, 13.978], [6.463, 7.216, 13.974], [0.695, 7.253, 14.09], [0.692, 4.34, 14.107], [0.694, 1.434, 14.1], [3.607, 7.247, 14.107], [3.611, 1.441, 14.115], [3.607, 4.338, 14.112], [6.458, 4.34, 14.098], [5.07, 0.012, 16.096], [7.889, 0.012, 16.09], [2.134, 0.011, 16.107], [7.907, 2.908, 16.135], [7.909, 5.784, 16.141], [5.051, 5.782, 16.14], [5.051, 2.908, 16.137], [2.137, 5.784, 16.145], [2.141, 2.908, 16.141], [3.595, 7.235, 18.173], [3.596, 4.347, 18.197], [3.595, 1.451, 18.156], [0.71, 7.238, 18.204], [0.713, 4.346, 18.225], [0.708, 1.45, 18.181], [6.481, 7.231, 18.202], [6.482, 4.347, 18.236], [6.482, 1.456, 18.188], [2.16, 5.791, 20.292], [2.162, 2.904, 20.268], [2.162, 0.028, 20.252], [7.934, 5.79, 20.318], [7.934, 2.906, 20.293], [7.929, 0.026, 20.28], [5.044, 5.793, 20.279], [5.04, 2.904, 20.258], [5.045, 0.026, 20.251], [0.74, 4.346, 22.396], [0.739, 1.47, 22.357], [0.741, 7.251, 22.378], [6.501, 4.344, 22.365], [6.498, 1.472, 22.333], [6.503, 7.256, 22.352], [3.612, 4.346, 22.337], [3.614, 1.473, 22.325], [3.612, 7.254, 22.326]]}}, {"contact_face": "(110)", "contact_strains_percent": [5.3, -0.7], "area_angstrom2": 74.8, "formula": "Ag54Te36Zn32", "electron_barrier_eV": 1.24, "hole_barrier_eV": 0.72, "interface_energy_J_per_m2": 0.64, "k_mesh": [4, 2, 1], "largest_force_eV_per_angstrom": 0.017, "relaxation_settled": true, "thickest_mixed_layer_angstrom": 0.0, "contact_atoms": 54, "contact_atoms_over_3.6_angstrom_from_the_semiconductors": 36, "structure_from_the_learned_potential": {"lattice_angstrom": [[4.324, 4.324, 0.0], [-8.647, 8.647, 0.0], [-2.159, 2.14, 39.773]], "species": ["Ag", "Ag", "Ag", "Ag", "Ag", "Ag", "Ag", "Ag", "Ag", "Ag", "Ag", "Ag", "Ag", "Ag", "Ag", "Ag", "Ag", "Ag", "Te", "Te", "Te", "Te", "Zn", "Zn", "Zn", "Zn", "Te", "Te", "Te", "Te", "Zn", "Zn", "Zn", "Zn", "Te", "Te", "Te", "Te", "Zn", "Zn", "Zn", "Zn", "Te", "Te", "Te", "Te", "Zn", "Zn", "Zn", "Zn", "Te", "Te", "Te", "Te", "Zn", "Zn", "Zn", "Zn", "Te", "Te", "Te", "Te", "Zn", "Zn", "Zn", "Zn", "Te", "Te", "Te", "Te", "Zn", "Zn", "Zn", "Zn", "Te", "Te", "Te", "Te", "Zn", "Zn", "Zn", "Zn", "Te", "Te", "Te", "Te", "Ag", "Ag", "Ag", "Ag", "Ag", "Ag", "Ag", "Ag", "Ag", "Ag", "Ag", "Ag", "Ag", "Ag", "Ag", "Ag", "Ag", "Ag", "Ag", "Ag", "Ag", "Ag", "Ag", "Ag", "Ag", "Ag", "Ag", "Ag", "Ag", "Ag", "Ag", "Ag", "Ag", "Ag", "Ag", "Ag"], "cartesian_positions_angstrom": [[-2.187, 10.833, -17.819], [1.404, 2.939, -17.789], [-1.455, 5.751, -17.789], [-4.346, 8.669, -17.789], [-3.608, 3.644, -17.71], [3.558, 5.045, -17.704], [-1.851, 8.314, -16.404], [-6.834, 9.028, -16.398], [-4.688, 11.125, -16.371], [-4.008, 6.21, -16.377], [-1.124, 3.204, -16.252], [1.073, 5.498, -16.24], [1.493, 2.937, -15.035], [-1.552, 5.77, -15.033], [-2.178, 10.833, -15.001], [3.7, 4.818, -14.826], [-3.741, 3.869, -14.819], [-4.336, 8.663, -14.824], [-4.241, 6.354, -13.128], [-4.416, 10.958, -13.123], [0.106, 6.279, -12.891], [-0.088, 2.346, -12.862], [-2.168, 10.814, -11.613], [-2.09, 6.507, -11.478], [2.104, 2.147, -11.45], [-2.163, 2.17, -11.28], [-2.182, 8.688, -10.003], [-6.456, 8.609, -9.99], [-2.189, 4.378, -9.877], [2.192, 4.283, -9.868], [-4.316, 8.646, -8.433], [-0.05, 8.675, -8.405], [-8.592, 8.625, -8.4], [-0.0, 4.326, -8.375], [0.005, 2.146, -6.882], [-0.005, 6.506, -6.883], [-4.329, 6.504, -6.881], [-4.317, 10.79, -6.882], [-2.162, 10.809, -5.35], [2.162, 2.162, -5.35], [2.162, 6.486, -5.35], [-2.162, 6.486, -5.35], [-6.486, 8.647, -3.822], [2.162, 4.324, -3.822], [-2.162, 4.324, -3.822], [-2.162, 8.647, -3.822], [0.0, 8.647, -2.293], [-4.324, 8.647, -2.293], [4.324, 4.324, -2.293], [0.0, 4.324, -2.293], [-4.324, 6.486, -0.764], [-4.324, 10.809, -0.764], [0.0, 2.162, -0.764], [0.0, 6.486, -0.764], [2.162, 6.486, 0.764], [-2.162, 6.486, 0.764], [-2.162, 10.809, 0.764], [2.162, 2.162, 0.764], [-2.162, 4.324, 2.293], [-2.162, 8.647, 2.293], [-6.486, 8.647, 2.293], [2.162, 4.324, 2.293], [4.324, 4.324, 3.822], [0.0, 4.324, 3.822], [0.0, 8.647, 3.822], [-4.324, 8.647, 3.822], [0.0, 2.162, 5.35], [0.0, 6.486, 5.35], [-4.324, 6.486, 5.35], [-4.324, 10.809, 5.35], [-2.17, 10.857, 6.876], [2.163, 2.159, 6.89], [2.169, 6.436, 6.876], [-2.163, 6.484, 6.863], [-2.122, 4.294, 8.348], [-2.214, 8.675, 8.349], [2.204, 4.294, 8.458], [-6.529, 8.671, 8.462], [-0.01, 8.642, 9.757], [0.018, 4.378, 9.926], [-4.349, 8.576, 9.939], [4.32, 4.324, 10.088], [-0.175, 6.569, 11.333], [-4.13, 6.383, 11.348], [-0.144, 2.249, 11.595], [-4.185, 10.719, 11.596], [2.157, 2.166, 13.285], [-2.644, 2.776, 13.295], [-1.697, 10.213, 13.292], [4.3, 4.327, 13.468], [-3.591, 8.007, 13.507], [-0.778, 4.993, 13.505], [-3.329, 5.389, 14.723], [-1.034, 7.599, 14.729], [-0.306, 2.516, 14.834], [-4.041, 10.472, 14.84], [1.783, 4.661, 14.866], [-6.145, 8.326, 14.871], [-2.878, 2.904, 16.178], [-1.481, 10.079, 16.182], [2.147, 2.168, 16.253], [-0.775, 5.059, 16.261], [-3.587, 7.921, 16.263], [4.304, 4.331, 16.284], [-6.127, 8.27, 17.713], [-3.285, 5.404, 17.662], [-0.389, 2.536, 17.689], [-3.976, 10.442, 17.691], [-1.077, 7.571, 17.666], [1.761, 4.709, 17.71], [-1.45, 10.077, 19.122], [1.408, 7.219, 19.123], [4.301, 4.326, 19.12], [-3.602, 7.905, 19.123], [-0.764, 5.068, 19.122], [2.138, 2.164, 19.12], [-1.1, 7.589, 20.586], [1.768, 4.693, 20.551], [-3.964, 10.43, 20.528], [-3.266, 5.381, 20.581], [-0.406, 2.543, 20.531], [-6.136, 8.279, 20.549]]}, "structure_relaxed_in_r2scan": {"lattice_angstrom": [[4.324, 4.324, 0.0], [-8.647, 8.647, 0.0], [-2.166, 2.142, 39.778]], "species": ["Ag", "Ag", "Ag", "Ag", "Ag", "Ag", "Ag", "Ag", "Ag", "Ag", "Ag", "Ag", "Ag", "Ag", "Ag", "Ag", "Ag", "Ag", "Te", "Te", "Te", "Te", "Zn", "Zn", "Zn", "Zn", "Te", "Te", "Te", "Te", "Zn", "Zn", "Zn", "Zn", "Te", "Te", "Te", "Te", "Zn", "Zn", "Zn", "Zn", "Te", "Te", "Te", "Te", "Zn", "Zn", "Zn", "Zn", "Te", "Te", "Te", "Te", "Zn", "Zn", "Zn", "Zn", "Te", "Te", "Te", "Te", "Zn", "Zn", "Zn", "Zn", "Te", "Te", "Te", "Te", "Zn", "Zn", "Zn", "Zn", "Te", "Te", "Te", "Te", "Zn", "Zn", "Zn", "Zn", "Te", "Te", "Te", "Te", "Ag", "Ag", "Ag", "Ag", "Ag", "Ag", "Ag", "Ag", "Ag", "Ag", "Ag", "Ag", "Ag", "Ag", "Ag", "Ag", "Ag", "Ag", "Ag", "Ag", "Ag", "Ag", "Ag", "Ag", "Ag", "Ag", "Ag", "Ag", "Ag", "Ag", "Ag", "Ag", "Ag", "Ag", "Ag", "Ag"], "cartesian_positions_angstrom": [[-2.182, 10.834, -17.81], [1.415, 2.946, -17.785], [-1.453, 5.749, -17.787], [-4.344, 8.67, -17.777], [-3.601, 3.651, -17.704], [3.562, 5.042, -17.702], [-1.848, 8.307, -16.364], [-6.834, 9.038, -16.359], [-4.689, 11.119, -16.362], [-3.997, 6.216, -16.368], [-1.124, 3.195, -16.241], [1.083, 5.507, -16.237], [1.498, 2.971, -15.037], [-1.544, 5.734, -15.039], [-2.174, 10.835, -15.01], [3.688, 4.809, -14.841], [-3.727, 3.881, -14.834], [-4.337, 8.663, -14.832], [-4.244, 6.374, -13.128], [-4.402, 10.941, -13.123], [0.084, 6.319, -12.911], [-0.065, 2.316, -12.888], [-2.164, 10.813, -11.609], [-2.084, 6.532, -11.475], [2.102, 2.119, -11.456], [-2.159, 2.169, -11.312], [-2.18, 8.694, -9.982], [-6.457, 8.601, -9.974], [-2.181, 4.376, -9.898], [2.185, 4.283, -9.895], [-4.317, 8.647, -8.425], [-0.037, 8.673, -8.41], [-8.605, 8.626, -8.408], [0.002, 4.326, -8.389], [0.004, 2.15, -6.881], [-0.004, 6.502, -6.882], [-4.327, 6.5, -6.874], [-4.319, 10.796, -6.875], [-2.162, 10.809, -5.35], [2.162, 2.162, -5.35], [2.162, 6.486, -5.35], [-2.162, 6.486, -5.35], [-6.486, 8.647, -3.822], [2.162, 4.324, -3.822], [-2.162, 4.324, -3.822], [-2.162, 8.647, -3.822], [0.0, 8.647, -2.293], [-4.324, 8.647, -2.293], [4.324, 4.324, -2.293], [0.0, 4.324, -2.293], [-4.324, 6.486, -0.764], [-4.324, 10.809, -0.764], [0.0, 2.162, -0.764], [0.0, 6.486, -0.764], [2.162, 6.486, 0.764], [-2.162, 6.486, 0.764], [-2.162, 10.809, 0.764], [2.162, 2.162, 0.764], [-2.162, 4.324, 2.293], [-2.162, 8.647, 2.293], [-6.486, 8.647, 2.293], [2.162, 4.324, 2.293], [4.324, 4.324, 3.822], [0.0, 4.324, 3.822], [0.0, 8.647, 3.822], [-4.324, 8.647, 3.822], [0.0, 2.162, 5.35], [0.0, 6.486, 5.35], [-4.324, 6.486, 5.35], [-4.324, 10.809, 5.35], [-2.169, 10.847, 6.88], [2.162, 2.159, 6.885], [2.168, 6.446, 6.88], [-2.162, 6.484, 6.872], [-2.123, 4.299, 8.371], [-2.212, 8.67, 8.371], [2.207, 4.295, 8.442], [-6.533, 8.671, 8.445], [-0.008, 8.645, 9.789], [0.045, 4.383, 9.929], [-4.374, 8.576, 9.938], [4.321, 4.324, 10.076], [-0.158, 6.55, 11.362], [-4.162, 6.41, 11.374], [-0.128, 2.238, 11.593], [-4.208, 10.731, 11.594], [2.152, 2.168, 13.298], [-2.641, 2.788, 13.309], [-1.712, 10.202, 13.304], [4.303, 4.329, 13.478], [-3.561, 8.016, 13.51], [-0.806, 4.98, 13.508], [-3.34, 5.39, 14.71], [-1.026, 7.599, 14.713], [-0.304, 2.518, 14.83], [-4.05, 10.471, 14.833], [1.776, 4.662, 14.827], [-6.139, 8.324, 14.829], [-2.876, 2.91, 16.172], [-1.487, 10.075, 16.173], [2.144, 2.17, 16.243], [-0.781, 5.058, 16.255], [-3.585, 7.926, 16.257], [4.302, 4.332, 16.276], [-6.124, 8.264, 17.685], [-3.294, 5.41, 17.65], [-0.389, 2.533, 17.698], [-3.978, 10.449, 17.7], [-1.072, 7.57, 17.65], [1.754, 4.718, 17.684], [-1.446, 10.075, 19.124], [1.402, 7.227, 19.124], [4.3, 4.329, 19.122], [-3.599, 7.904, 19.124], [-0.769, 5.074, 19.124], [2.138, 2.166, 19.122], [-1.105, 7.599, 20.599], [1.772, 4.694, 20.547], [-3.959, 10.428, 20.559], [-3.264, 5.377, 20.598], [-0.414, 2.551, 20.561], [-6.142, 8.283, 20.544]]}}], "notes_on_the_results": {"notes": ["in cells 1, 2, 3 and 4 the two interfaces together are rich in the semiconductor's anions, as the search could choose among a face's endings and add atoms; a real contact with fewer to draw on could have another barrier", "the search could add or remove atoms at the chemical potentials given, as if from a reservoir, and the interface energy includes what that gained; had the two crystals been their only source, with pure elements left over, the same cells would give 0.84 J/m², or less if those elements reacted in turn", "the calculated gap is 0.2 to 0.4 eV narrower than the measured one"]}, "run_times": ["structure search with the learned potential PET-MAD, 5 runs (58 to 126 atoms): 258 to 839 s each on 16 vCPUs (AMD EPYC, Intel Xeon).", "r²SCAN relaxation in our DFT code, 4 runs (58 to 126 atoms): 111 to 531 s each on 16 vCPUs (AMD EPYC, Intel Xeon).", "r²SCAN single point in our DFT code (58 atoms): 156 s on 16 vCPUs (AMD EPYC).", "r²SCAN single point in our DFT code, 3 runs (118 to 126 atoms): 146 to 264 s each on 16 vCPUs (AMD EPYC)."]}